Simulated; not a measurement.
{"formula": "Mn2AsP", "space_group": "Pmmn", "property": "electric field gradients and quadrupole couplings", "method": {"name": "r²SCAN", "program": "dft", "known_error": "In our tests on 74 crystals, none a known magnet or with a U, 83 quadrupole couplings lay typically 10% from the measured ones, but small ones can be far off, and in four salts with nearly degenerate d orbitals Fe's Mössbauer splittings were mostly 1.6 to 3 times too large."}, "notes": ["The gradients are for atoms at rest. Vzz is the tensor's principal value of largest size. A coupling is the size of eQVzz/h, for the isotope's tabulated quadrupole moment Q (Stone, IAEA, INDC(NDS)-0833, 2021).", "The gradients are those of the magnetic state, whose order, uneven filling of the orbitals or slight distortion can give a site a gradient or an asymmetry that the structure's symmetry forbids. Where it makes a site's atoms differ, the largest is given. An NQR line leaves out the hyperfine field of that order, which would split it.", "The remaining notes are on the crystal's structure and ground state.", "r²SCAN can give a metal moments that are too large, or that the real one lacks, and can choose the wrong order.", "r²SCAN's large moments on Mn made several metals' volumes over 5% too large in our tests."], "caution": "Some of these results are doubtful; see the notes after them.", "structure": {"origin_choice": 2, "cell": {"a": 3.604, "b": 5.744, "c": 6.132}, "sites": [["Mn", "4e", 0.25, 0.0005, 0.2217], ["As", "2a", 0.25, 0.25, 0.5826], ["P", "2b", 0.25, 0.75, 0.9082]], "relaxed_in": "r²SCAN", "starting_structure": "a calculated one from the Open Quantum Materials Database"}, "values": {"sites": {"Mn": {"Vzz_1e21_V_per_m2": -2.48, "asymmetry": 0.43, "isotope": "55Mn", "quadrupole_coupling_size_MHz": 19.8, "highest_NQR_line_MHz": 5.75}, "As": {"Vzz_1e21_V_per_m2": -1.99, "asymmetry": 0.37, "Vzz_axis": "along a", "isotope": "75As", "quadrupole_coupling_size_MHz": 15.0, "highest_NQR_line_MHz": 7.66}, "P": {"Vzz_1e21_V_per_m2": 1.51, "asymmetry": 0.92}}}, "ground_state": {"method": "r²SCAN", "program": "dft", "energy_above_hull_meV_per_atom": 11, "magnetic_order": "antiferromagnetic"}, "notes_on_the_results": {"notes": ["By Löwdin's projections, As's p orbital along the axis of Vzz holds 1.30 electrons, and the two across it 1.29 each on average. These counts move charge from anions to cations, so they compare only between sites with like neighbours, and to about 0.03 electron. In our tests an imbalance of under 0.2 electron followed the gradient poorly.", "At Mn and P, a coarser mesh of k-points may change the gradient by up to a quarter, or by 0.04 × 10²¹ V/m² where it is small.", "Where the asymmetry is near 1, Vzz's sign and axis say little.", "The remaining notes are on the crystal's structure and ground state.", "The crystal's relaxation moved far from the starting structure.", "The crystal's relaxation began in space group P2_1/m with 8 atoms in the primitive cell, and ended within 0.03 Å of the higher symmetry of space group Pmmn.", "Against the structure on which the magnetic orders were first compared, the lowest one's relaxation strains the crystal by up to 3.3% and shifts atoms by up to 0.07 Å."]}, "run_times": {"this_property": ["r²SCAN single point with electric field gradients, 2 runs (16 atoms, spin-polarised): 37 s (336 k-points) and 61 s (756 k-points) on 16 vCPUs (AMD EPYC).", "r²SCAN single point (16 atoms, 336 k-points, spin-polarised): 44 s on 16 vCPUs (AMD EPYC).", "Together these used 38 vCPU-minutes."]}}